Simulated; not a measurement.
{"formula": "RuAgZn", "space_group": "P4/nmm", "property": "Mössbauer parameters", "of": {"nucleus": "99Ru"}, "method": {"name": "r²SCAN", "program": "dft", "known_error": "In our tests its isomer shifts missed 11 measured ones by 0.06 mm/s on average, of a range of 1.9."}, "notes": ["The parameters are for atoms at rest. Velocities are for the γ ray of 89.4 keV. The coupling is eQVzz, for the excited level's tabulated quadrupole moment Q of +231 mb (Stone, IAEA, INDC(NDS)-0833, 2021).", "The isomer shift is against Ru metal, from the density at the nucleus by a straight line that is fitted to the measured shifts of 11 sites. Four of those are complex ions, which we calculated in salts of our own choice. We haven't compared this nucleus's calculated couplings with measured ones."], "values": {"sites": {"Ru": {"isomer_shift_mm_per_s": -0.13, "quadrupole_coupling_mm_per_s": -0.07, "Vzz_1e21_V_per_m2": -0.93, "asymmetry": 0, "Vzz_axis": "along c"}}}, "structure": {"origin_choice": 2, "cell": {"a": 2.8, "c": 11.32}, "sites": [["Ru", "2c", 0.25, 0.25, 0.0718], ["Ag", "2c", 0.25, 0.25, 0.404], ["Zn", "2c", 0.25, 0.25, 0.77]], "relaxed_in": "r²SCAN", "starting_structure": "a calculated one from the Alexandria database"}, "ground_state": {"method": "r²SCAN", "program": "dft", "energy_above_hull_meV_per_atom": 25, "magnetic_order": "none"}, "notes_on_the_results": {"notes": ["By Löwdin's projections, Ru's d orbitals hold 7.42 electrons, and dxy + dx²−y² − (dxz + dyz)/2 − dz² is −0.16, with z along the axis of Vzz. These counts move charge from anions to cations, so they compare only between sites with like neighbours, and to about 0.03 electron. A positive imbalance makes Vzz more positive, but uneven p orbitals, which aren't counted, often outweigh it."]}, "run_times": {"this_property": ["r²SCAN single point with electric field gradients (6 atoms, 4,410 k-points): 14 s on 16 vCPUs (AMD EPYC).", "r²SCAN single point with electric field gradients (6 atoms, 2,048 k-points): 26 s on 4 vCPUs (AMD EPYC).", "r²SCAN single point (6 atoms, 972 k-points): 17 s on 4 vCPUs (AMD EPYC).", "Together these used 6.6 vCPU-minutes."]}}